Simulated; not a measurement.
{"formula": "Cu2InO4", "space_group": "I4_1/a", "property": "electronic permittivity and Born charges", "method": {"name": "HSE06 perturbation theory, with the ions held, on the structure from r²SCAN, in its magnetic order and averaged over that order's domains", "program": "dft", "known_error": "In our tests of HSE06 on 15 magnetic insulators, beside four in which it gave no value or didn't finish, the electronic permittivity was typically 6% from the measured one, and no crystal's mean error was much over 10%, except in two compounds of Eu, whose values were 20 and 51% too high."}, "notes": ["The indices and the reflectance, at normal incidence, hold well below the gap and above the vibrations, and the polarisability is by Clausius and Mossotti's relation. A single permittivity is a mean over directions, and the single index and the reflectance follow from the mean electronic permittivity. The principal indices are listed lowest first, and the birefringence is their spread.", "Tensors have x along a and y in the plane of a and b, and a Born tensor is that of the atom at its site's listed position, with a row for each direction of the field.", "The structure's stability wasn't tested in HSE06.", "The remaining notes are on the crystal's structure and ground state.", "r²SCAN can choose the wrong magnetic order, or give one to a crystal that really has none."], "caution": "Some of these results are doubtful; see the notes after them.", "values": {"electronic_permittivity": 6.48, "refractive_index": 2.55, "principal_refractive_indices": [2.422, 2.422, 2.778], "birefringence": 0.356, "reflectance_below_the_gap": 0.19, "electronic_polarisability_Å3_per_formula_unit": 11.1, "electronic_permittivity_tensor": [[5.87, 0, 0], [0, 5.87, 0], [0, 0, 7.72]], "born_charges_e": [{"site": "Cu", "mean": 1.83, "tensor": [[2.33, 0.39, -0.21], [0.3, 1.06, 0.18], [0.15, 0.09, 2.1]]}, {"site": "In", "mean": 3.88, "tensor": [[3.93, -0.13, 0], [0.13, 3.93, 0], [0, 0, 3.77]]}, {"site": "O", "mean": -1.89, "tensor": [[-1.6, -0.01, 0.49], [-0.02, -2.07, -0.29], [0.27, -0.13, -1.99]]}]}, "structure": {"origin_choice": 2, "cell": {"a": 5.503, "c": 9.534}, "sites": [["Cu", "8c", 0, 0, 0], ["In", "4b", 0, 0.25, 0.625], ["O", "16f", 0.1556, 0.0484, 0.8257]], "relaxed_in": "r²SCAN", "starting_structure": "a calculated one, made by putting other elements into a structure from the Materials Project or the Crystallography Open Database and relaxing it with the learned potential PET-OMat"}, "ground_state": {"method": "r²SCAN", "program": "dft", "energy_above_hull_meV_per_atom": 2, "magnetic_order": "antiferromagnetic"}, "notes_on_the_results": {"notes": ["Where the gap without exact exchange is narrow or closed, as it is here, HSE06's electronic permittivity can be far off.", "The remaining notes are on the crystal's structure and ground state.", "In its magnetic order, a distortion strains the crystal by up to 1.8% and shifts atoms by up to 0.04 Å, which is averaged out in the structure that is given.", "Without a U, the gap in r²SCAN of a compound with moments on an open d shell can be several times too narrow."]}, "run_times": {"this_property": ["HSE06 single point (14 atoms, 60 k-points, spin-polarised): 42 s on 16 vCPUs (AMD EPYC).", "HSE06 DFPT permittivity and Born charges with their ground state, 2 runs (14 atoms, spin-polarised): 24 min (60 k-points) and 80 min (224 k-points) on 32 vCPUs (AMD EPYC).", "PBEsol+U single point, 4 runs (14 atoms, spin-polarised): from 7 s (32 k-points, light settings) to 17 s (75 k-points) on 4 vCPUs (AMD EPYC), summing to 49 s.", "PBEsol+U single point (14 atoms, 256 k-points, spin-polarised): 15 s on 16 vCPUs (AMD EPYC).", "PBEsol+U search for the lowest filling of the orbitals, 2 runs (14 atoms, 16 k-points, spin-polarised, light settings): 6 to 11 s each on 4 vCPUs (AMD EPYC).", "PBEsol+U single point with band energies, 3 runs (14 atoms, 256 k-points, spin-polarised): from 16 s (bands at 60 k-points) to 44 s (bands at 445 k-points) on 16 vCPUs (AMD EPYC), summing to 82 s.", "Together these used 56 vCPU-hours."]}}